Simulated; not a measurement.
{"formula": "Cu2ZnGeSe2S2", "space_group": "Fmm2", "property": "spin–orbit splittings at the band edges", "method": {"name": "r²SCAN with spin–orbit coupling", "program": "dft", "known_error": "In our tests on 11 semiconductors with no atom heavier than tellurium, r²SCAN's split-off energies were typically 5% under the measured ones (in Carrier and Wei, arXiv:cond-mat/0403409), while its gaps are usually too narrow, and its spin splittings have had only one test against measurement (Sakano et al., arXiv:1205.3005)."}, "notes": ["The bands, and so the gap, were made self-consistent with spin–orbit coupling, with no atom moved.", "Coordinates of k are in the reciprocal axes of the conventional cell.", "The remaining notes are on the crystal's structure and ground state.", "r²SCAN puts Cu's and Ag's filled d levels too high, so such a compound's gap is typically 0.6 to 1.1 eV too narrow, and can close."], "caution": "Some of these results are doubtful; see the notes after them.", "values": {"r²SCAN_gap_without_the_coupling_eV": 0.4, "r²SCAN_gap_with_the_coupling_eV": 0.39, "valence_top_at": "near k = (0, 0.01, 0)", "conduction_bottom_at": "near k = (0, 0.01, 0)", "valence_spin_splitting_meV": 3, "valence_spin_splitting_coefficient_α_eV_Å": 0.09, "conduction_spin_splitting_meV": 9, "conduction_spin_splitting_coefficient_α_eV_Å": 0.55}, "measured": ["Measured on Cu2ZnGeS2Se2 (alloy, I-4): band gap 1.69 eV (film, external quantum efficiency edge)."], "structure": {"cell": {"a": 7.619, "b": 7.723, "c": 10.919}, "sites": [["Cu", "8b", 0.25, 0.25, 0], ["Zn", "4a", 0, 0, 0.2289], ["Ge", "4a", 0, 0, 0.7338], ["Se", "8c", 0, 0.2466, 0.8647], ["S", "8d", 0.2404, 0, 0.6087]], "relaxed_in": "r²SCAN", "starting_structure": "a calculated one from the Materials Project"}, "ground_state": {"method": "r²SCAN", "program": "dft", "energy_above_hull_meV_per_atom": 16, "magnetic_order": "none"}, "notes_on_the_results": {"notes": ["r²SCAN's gap with the coupling, 0.39 eV, is well under HSE06's with spin–orbit coupling, 1.13, which can make the spin splittings many times too large.", "Without the coupling, neither edge is a threefold level that lies clear of the other bands, so no split-off energy is given.", "Spins at the valence edge: the band's two branches lie 2.8 meV apart. The edge lies 0.017 Å⁻¹ from Γ, where time reversal makes them meet, and under 1 meV higher than the band there. Near Γ they part by 2αk, with a linear coefficient α of 0.09 eV Å across [0 0 1] and next to nothing along it. The spins circle round the point at right angles to k, in Rashba's pattern. Their component along any one axis makes up at most 53% of their squared length, with each direction of k weighted by its splitting squared. By the same measure, Rashba's pattern makes up 100%.", "Spins at the conduction edge: the band's two branches lie 9.4 meV apart. The edge lies 0.009 Å⁻¹ from Γ, where time reversal makes them meet, and 1.5 meV lower than the band there. Near Γ they part by 2αk, with a linear coefficient α of 0.55 eV Å along [0 1 0], 0.21 along [1 0 0], and next to nothing at right angles to both. The spins mix Rashba's pattern with Dresselhaus's. Their component along any one axis makes up at most 87% of their squared length, with each direction of k weighted by its splitting squared. By the same measure, Rashba's pattern makes up 83%.", "The remaining notes are on the crystal's structure and ground state.", "Another structure of this formula, one from the Materials Project in space group Pmn2_1, lies 9 meV per atom below the crystal."]}, "run_times": {"this_property": ["r²SCAN+SOC single point with band energies (8 atoms, 96 k-points, with a search for the band edges over many further k-points): 37 s on 16 vCPUs (AMD EPYC)."]}}